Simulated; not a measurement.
{"material": "GaN with Zn on 6.25% of the cation sites and W on 2.08% of the cation sites, stress-free", "series": ["GaN with 3n Zn on cation sites and n W on cation sites, in a cell of 48 formula units, stress-free: the number n changes"], "method": "Plane-wave PAW DFT in our DFT code, with static nuclei, in a neutral periodic cell of 48 formula units, Ga44Zn3WN48. Structures were searched with the learned potential PET-MAD, which also proposed the steps, and relaxed on r²SCAN+rVV10's forces at the k-point (¼, ¼, ¼). Values in r²SCAN, PBEsol and LDA are each relaxed again in that functional, on its own lattice, and HSE06's are single points on the r²SCAN+rVV10 structures. Energies, gaps and charges are taken on four k-points that include Γ, after a search for lower electronic states, which also tries spin in the main method, and in the others if the gap is narrow. A gap is between the last filled and the first empty level there, a defect's included. The smooth cutoff is centred at 570 eV, or 510 eV in HSE06. The cell's size and c/a are free, and it keeps its hexagonal or cubic shape. The cations are in one fixed quasi-random arrangement. Coordinations are Hoppe's effective ones, with their weighted bond lengths. The layered structure is the wurtzite's own cell, relaxed with each column's mean buckling held at zero, so it needn't be a minimum. Rock salt and zinc blende have a quasi-random arrangement of their own. Two cells' levels are lined up by the mean electrostatic potential at their N atoms. There is no vibrational, surface or interface energy.", "known_errors": ["The checks against measurements give mean differences, for r²SCAN+rVV10 unless another method is named. Our marks were set beforehand. A value's is in brackets, and changes between compositions or stresses have to be within 50% of their size, with 80% going the right way.", "The lattice constant a, against AlScN and GaScN films: 0.8% off on 13 values (mark 1%); the changes are 31% off; 9 of 9 go the right way. This met our marks.", "The ratio c/a, against AlScN, AlBN, GaScN and ZnMgO films: 0.9% off on 20 values (mark 1.5%); the changes are 33% off; 12 of 12 go the right way. This met our marks.", "The HSE06 gap, against AlScN, AlBN, AlYN and ZnMgO films: 12% off on 13 values (mark 10%); the changes are 39% off; 7 of 8 go the right way. This missed our marks.", "The dopant's share past which rock salt is lower than wurtzite, against where it first appears in films: 33% off on 4 values (mark 25%). This missed our marks. It's 49% against 35 to 40% in AlScN, 37% against 58% in ZnMgO, and 19% against 30% in AlCrN.", "Other dopants weren't checked, nor the effects of vacancies or strain.", "VASP's r²SCAN+rVV10 differs by 1% on 7 energies (of 339 meV per formula unit on average).", "In undoped crystals, on 33 energies (of 350 meV per formula unit on average), the differences from the RPA are 3% for r²SCAN+rVV10, 5% for r²SCAN, 9% for PBEsol, 6% for LDA and 4% for HSE06.", "A doped cell's stress-free phases are searched twice, the second time harder. So a lower form may remain.", "Another quasi-random arrangement of the dopants changed 36 energies between phases by 5% on average, and 27 meV per formula unit at most."], "energy_over_the_wurtzite_phase_meV_per_formula_unit": {"layered hexagonal (held flat)": {"r²SCAN+rVV10": 429.7, "r²SCAN": 435.7, "PBEsol": 408.4, "LDA": 424.3, "HSE06": 430.8, "methods_agree_on_the_sign": "yes"}, "rock salt": {"r²SCAN+rVV10": 817.8, "r²SCAN": 873.4, "PBEsol": 789.0, "LDA": 806.5, "HSE06": 880.5, "methods_agree_on_the_sign": "yes"}, "zinc blende": {"r²SCAN+rVV10": 2.8, "r²SCAN": 3.2, "PBEsol": 1.0, "LDA": -0.2, "HSE06": 8.1, "methods_agree_on_the_sign": "too close to tell"}}, "lowest_of_these": {"r²SCAN+rVV10": "wurtzite", "r²SCAN": "wurtzite", "PBEsol": "wurtzite or zinc blende (within 2 meV)", "LDA": "zinc blende or wurtzite (within 2 meV)", "HSE06": "wurtzite"}, "changes": {"from": "GaN, stress-free", "the layered hexagonal (held flat) phase's energy over the wurtzite phase's, in meV per formula unit": {"r²SCAN+rVV10": -60.5, "r²SCAN": -59.7, "PBEsol": -59.7, "LDA": -62.7, "HSE06": -58.9, "methods_agree_on_the_sign": "yes"}, "the rock salt phase's energy over the wurtzite phase's, in meV per formula unit": {"r²SCAN+rVV10": -73.5, "r²SCAN": -73.7, "PBEsol": -71.5, "LDA": -74.1, "HSE06": -74.6, "methods_agree_on_the_sign": "yes"}, "the zinc blende phase's energy over the wurtzite phase's, in meV per formula unit": {"r²SCAN+rVV10": -10.9, "r²SCAN": -10.8, "PBEsol": -10.6, "LDA": -11.0, "HSE06": -10.8, "methods_agree_on_the_sign": "yes"}, "the wurtzite phase's gap, in eV": {"r²SCAN+rVV10": -0.76, "r²SCAN": -0.72, "PBEsol": -0.54, "LDA": -0.86, "HSE06": -0.83, "methods_agree_on_the_sign": "yes"}, "the wurtzite phase's last filled and first empty levels, in eV": {"HSE06": [0.39, -0.44]}}, "phases": {"wurtzite": {"search": "PET-MAD relaxed 51 starts, of which 51 kept this phase, and r²SCAN+rVV10 refined 2.", "r²SCAN+rVV10": {"a_A": 3.189, "c_A": 5.184, "c_over_a": 1.626, "mean_u": 0.3776, "least_and_most_buckling_of_a_column_A": [0.53, 0.67], "volume_per_cation_site_A3": 22.83, "by_element": {"Ga": {"coordination": 4.0, "bond_A": 1.943, "bader_charge_e": 1.67}, "Zn": {"coordination": 3.9, "bond_A": 2.013, "bader_charge_e": 1.12}, "W": {"coordination": 4.0, "bond_A": 1.875, "bader_charge_e": 2.49}, "N": {"coordination": 3.9, "bond_A": 1.946, "bader_charge_e": -1.65}}}, "r²SCAN": {"a_A": 3.196, "c_A": 5.196}, "PBEsol": {"a_A": 3.194, "c_A": 5.195}, "LDA": {"a_A": 3.164, "c_A": 5.148}, "gap_eV": {"r²SCAN+rVV10": 1.61, "r²SCAN": 1.64, "PBEsol": 1.35, "LDA": 1.27, "HSE06": 2.43}}, "layered hexagonal (held flat)": {"r²SCAN+rVV10": {"a_A": 3.308, "c_A": 4.718, "c_over_a": 1.426, "mean_u": 0.5, "least_and_most_buckling_of_a_column_A": [0.0, 0.0], "volume_per_cation_site_A3": 22.35, "by_element": {"Ga": {"coordination": 3.5, "bond_A": 1.938, "bader_charge_e": 1.7}, "Zn": {"coordination": 3.3, "bond_A": 1.988, "bader_charge_e": 1.14}, "W": {"coordination": 3.9, "bond_A": 1.901, "bader_charge_e": 2.53}, "N": {"coordination": 3.5, "bond_A": 1.939, "bader_charge_e": -1.69}}}, "r²SCAN": {"a_A": 3.309, "c_A": 4.76}, "PBEsol": {"a_A": 3.312, "c_A": 4.738}, "LDA": {"a_A": 3.284, "c_A": 4.688}, "gap_eV": {"r²SCAN+rVV10": 1.71, "r²SCAN": 1.71, "PBEsol": 1.34, "LDA": 1.44, "HSE06": 2.46}, "last_filled_and_first_empty_levels'_shifts_from_the_wurtzite_phase_eV": {"HSE06": [0.22, 0.25]}}, "rock salt": {"search": "PET-MAD relaxed 51 starts, of which 51 kept this phase, and r²SCAN+rVV10 refined 2.", "r²SCAN+rVV10": {"a_A": 4.224, "volume_per_cation_site_A3": 18.84, "by_element": {"Ga": {"coordination": 5.9, "bond_A": 2.105, "bader_charge_e": 1.76}, "Zn": {"coordination": 5.9, "bond_A": 2.18, "bader_charge_e": 1.22}, "W": {"coordination": 5.2, "bond_A": 1.998, "bader_charge_e": 2.62}, "N": {"coordination": 5.9, "bond_A": 2.107, "bader_charge_e": -1.74}}}, "r²SCAN": {"a_A": 4.233}, "PBEsol": {"a_A": 4.233}, "LDA": {"a_A": 4.195}, "gap_eV": {"r²SCAN+rVV10": 1.12, "r²SCAN": 1.11, "PBEsol": 0.53, "LDA": 0.54, "HSE06": 1.94}, "last_filled_and_first_empty_levels'_shifts_from_the_wurtzite_phase_eV": {"HSE06": [-0.09, -0.59]}}, "zinc blende": {"search": "PET-MAD relaxed 51 starts, of which 51 kept this phase, and r²SCAN+rVV10 refined 2.", "r²SCAN+rVV10": {"a_A": 4.502, "volume_per_cation_site_A3": 22.82, "by_element": {"Ga": {"coordination": 4.0, "bond_A": 1.944, "bader_charge_e": 1.65}, "Zn": {"coordination": 3.8, "bond_A": 2.011, "bader_charge_e": 1.1}, "W": {"coordination": 4.0, "bond_A": 1.871, "bader_charge_e": 2.48}, "N": {"coordination": 4.0, "bond_A": 1.946, "bader_charge_e": -1.64}}}, "r²SCAN": {"a_A": 4.512}, "PBEsol": {"a_A": 4.51}, "LDA": {"a_A": 4.468}, "gap_eV": {"r²SCAN+rVV10": 1.9, "r²SCAN": 1.9, "PBEsol": 1.47, "LDA": 1.59, "HSE06": 2.76}, "last_filled_and_first_empty_levels'_shifts_from_the_wurtzite_phase_eV": {"HSE06": [-0.11, 0.22]}}}, "r²SCAN+rVV10_structure_of_the_wurtzite_phase": {"cell_A": [[9.566, 0.0, 0.0], [0.0, 11.046, 0.0], [0.0, 0.0, 10.369]], "fractional_positions": {"Ga": "0.9999 0.9997 0.0014; 0.1656 0.2494 0.0024; 0.0007 0.1655 0.2511; 0.1654 0.4162 0.2523; 0.0009 0.9985 0.4983; 0.1668 0.2504 0.4976; 0.0002 0.1647 0.7497; 0.1602 0.4137 0.7520; 0.0000 0.5016 0.0022; 0.1653 0.7509 0.0023; 0.9989 0.6680 0.2505; 0.1661 0.9158 0.2516; 0.0007 0.5007 0.4974; 0.1671 0.7514 0.4969; 0.0004 0.6679 0.7507; 0.1669 0.9169 0.7498; 0.3329 0.9979 0.0016; 0.4999 0.2419 0.0041; 0.3313 0.1654 0.2516; 0.5011 0.4165 0.2499; 0.4992 0.2485 0.4882; 0.3252 0.1609 0.7522; 0.3262 0.5043 0.0041; 0.5000 0.7511 0.0035; 0.3348 0.6695 0.2517; 0.4997 0.9154 0.2516; 0.5001 0.7515 0.4974; 0.3327 0.6752 0.7518; 0.4985 0.9187 0.7506; 0.6672 0.9978 0.0018; 0.8344 0.2493 0.0024; 0.6677 0.1652 0.2500; 0.8331 0.4162 0.2497; 0.6659 0.9975 0.4978; 0.8341 0.2493 0.4980; 0.6733 0.1619 0.7518; 0.8401 0.4137 0.7520; 0.6747 0.5045 0.0050; 0.8349 0.7515 0.0029; 0.8340 0.9157 0.2504; 0.6678 0.5017 0.4882; 0.8333 0.7501 0.4982; 0.6671 0.6756 0.7514; 0.8344 0.9171 0.7499", "Zn": "0.3331 0.9983 0.4987; 0.3319 0.5015 0.4878; 0.6663 0.6687 0.2516", "W": "0.4998 0.4162 0.7479", "N": "0.0003 0.0010 0.1880; 0.1660 0.2503 0.1884; 0.9994 0.1658 0.4393; 0.1601 0.4144 0.4381; 0.0000 0.9998 0.6883; 0.1662 0.2504 0.6886; 0.9998 0.1669 0.9378; 0.1661 0.4165 0.9388; 0.9996 0.4999 0.1886; 0.1664 0.7489 0.1882; 0.9993 0.6659 0.4390; 0.1601 0.9144 0.4363; 0.9999 0.5007 0.6881; 0.1661 0.7494 0.6878; 0.0001 0.6663 0.9379; 0.1657 0.9163 0.9388; 0.3325 0.0005 0.1885; 0.4996 0.2488 0.1883; 0.3324 0.1721 0.4372; 0.5062 0.4141 0.4382; 0.3330 0.9998 0.6947; 0.4991 0.2539 0.6918; 0.3327 0.1673 0.9393; 0.5000 0.4157 0.9297; 0.3336 0.4994 0.1888; 0.4948 0.7527 0.1862; 0.3335 0.6725 0.4380; 0.5059 0.9148 0.4366; 0.3388 0.4974 0.7004; 0.4995 0.7512 0.6893; 0.3329 0.6668 0.9381; 0.5007 0.9170 0.9388; 0.6672 0.0002 0.1882; 0.8343 0.2489 0.1893; 0.6676 0.1656 0.4394; 0.8337 0.4159 0.4395; 0.6665 0.0001 0.6881; 0.8332 0.2502 0.6881; 0.6671 0.1667 0.9383; 0.8341 0.4162 0.9379; 0.6666 0.4936 0.1862; 0.8389 0.7529 0.1868; 0.6673 0.6665 0.4478; 0.8335 0.9167 0.4390; 0.6622 0.4977 0.6935; 0.8346 0.7503 0.6889; 0.6669 0.6669 0.9378; 0.8334 0.9173 0.9374"}}, "run_times": ["one phase's search with PET-MAD, and its r²SCAN+rVV10 relaxations in our DFT code, 6 runs (96 atoms): 143 to 216 s each on 8 vCPUs (AMD EPYC 9755, Intel Xeon).", "one route's r²SCAN+rVV10 relaxations and elastic bands in our DFT code, with starts and steps from PET-MAD (96 atoms): 825 s on 8 vCPUs (AMD EPYC 9755).", "r²SCAN+rVV10 single points in our DFT code, with a search for lower electronic states and Bader charges (96 atoms): 832 s on 8 vCPUs (AMD EPYC 9755).", "the phases, bands and saddle relaxed again in r²SCAN, in our DFT code, with steps from PET-MAD (96 atoms): 852 s on 8 vCPUs (AMD EPYC 9755).", "r²SCAN single points in our DFT code, with a search for lower electronic states (96 atoms): 458 s on 8 vCPUs (AMD EPYC 9755).", "the phases, bands and saddle relaxed again in PBEsol, in our DFT code, with steps from PET-MAD (96 atoms): 542 s on 8 vCPUs (AMD EPYC 9755).", "PBEsol single points in our DFT code, with a search for lower electronic states (96 atoms): 178 s on 8 vCPUs (AMD EPYC 9755).", "the phases, bands and saddle relaxed again in LDA, in our DFT code, with steps from PET-MAD (96 atoms): 589 s on 8 vCPUs (AMD EPYC 9755).", "LDA single points in our DFT code, with a search for lower electronic states (96 atoms): 186 s on 8 vCPUs (AMD EPYC 9755).", "HSE06 single points in our DFT code, with a search for lower electronic states (96 atoms): 64 s on one H100."]}